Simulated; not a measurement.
{"formula": "LaRhIrAs2", "space_group": "P4/nmm", "property": "Bader charges", "method": {"name": "r²SCAN, with Bader's analysis of the density", "program": "our DFT code", "known_error": "In our tests on over 100 crystals, our DFT code's and VASP's mean charges of an element differed by 0.01 e in the median, and by about 0.3 e at most, in perchlorates, where our DFT code's match a calculation with all the electrons."}, "notes": ["Sites are numbered by element in the order of the structure's list, and are given only where an element's atoms differ by 0.05 e or more.", "A Bader charge is not an oxidation state: in a salt it's usually smaller, and in an alloy it also counts how the atoms share the space.", "Our own script averages the atoms' charges, and gives any maximum of the density on a bond between two like atoms of a non-metal or metalloid to those atoms.", "Electrons between the atoms, as in an electride, count as an atom's unless the density has a maximum there.", "The values leave out spin–orbit coupling.", "The remaining notes are on the crystal's structure and ground state.", "The magnetic orders were compared without spin–orbit coupling, which is strong on Rh, and can change which is lowest."], "caution": "The crystal's structure or ground state is in some doubt; see the notes after the results.", "structure": {"origin_choice": 2, "cell": {"a": 4.379, "c": 9.793}, "sites": [["La", "2c", 0.25, 0.25, 0.2555], ["Rh", "2a", 0.75, 0.25, 0], ["Ir", "2c", 0.25, 0.25, 0.6141], ["As", "2b", 0.75, 0.25, 0.5], ["As", "2c", 0.25, 0.25, 0.8673]], "relaxed_in": "r²SCAN", "starting_structure": "a calculated one from the Open Quantum Materials Database"}, "values": {"mean_charges_e": {"La": 1.61, "Rh": -0.4, "Ir": -0.82, "As": -0.2}, "charges_of_unlike_sites_e": {"As1": -0.07, "As2": -0.33}, "mean_basin_volumes_Å3": {"La": 20.5, "Rh": 18.7, "Ir": 20.5, "As": 17.1}}, "ground_state": {"method": "r²SCAN", "program": "our DFT code", "energy_above_hull_meV_per_atom": 0, "magnetic_order": "antiferromagnetic", "kind_of_order_is_decided_in_this_method": false}, "notes_on_the_results": {"notes": ["The remaining notes are on the crystal's structure and ground state.", "The magnetic order is undecided, since the lowest states are too close to rank with confidence. DFT often gives a metal weak moments that the real one lacks, so this one's may not be real."]}, "run_times": {"this_property": ["Our DFT code, r²SCAN single point with Bader charges (20 atoms, 256 k-points, spin-polarised): 41 s on 16 vCPUs (AMD EPYC)."]}}